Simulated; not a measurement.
{"material": "amorphous Nb₂O₅", "defect": "H in place of O", "method": "These results are calculated by density functional theory, in the hybrid HSE06 unless a key names another functional. The film is modelled by 6 periodic cells, with no surface, which were chosen from 8 for a low energy and a wide gap. First the learned potential PET-MAD-S 1.6 quenched them from the melt at about 60 K/ps, with springs to keep hot anions from pairing. r²SCAN then aged each by keeping whichever of over 100 local disturbances lowered it, and r²SCAN+rVV10 relaxed it to zero stress. Plain r²SCAN then relaxed its atoms once more. Each site is a random O atom of a cell. The film only relaxes about the defect, and isn't melted or annealed with it, so an impurity that was there during growth may be bonded otherwise. Our plane-wave PAW DFT code relaxed each charge at fixed volume and spin, first in r²SCAN (500 eV) from distorted starts and from the neighbouring charges' structures, and then in HSE06 (450 eV) from the best of those, at Γ. Spin–orbit coupling and zero-point motion are left out. Charged cells have Kumagai and Oba's correction, and vertical levels that of Gake et al., both in our own code, with the film's dielectric constants from perturbation theory in r²SCAN, at Γ in one to three of its cells.", "known_error": "In our tests, mostly on vacancies, H and main-group guests in oxides and nitrides, a site's thermodynamic level in HSE06 moved by 0.05 eV in VASP at the same structures (root mean square), by 0.2 in a cell four times as large, and by 0.2 with 60% more starts, which moved a mean of six sites by 0.1. Most hardly moved, and a few by 1 eV or more. Those starts moved HSE06's vertical levels by 0.4 eV, and formation energies in both HSE06 and r²SCAN by 0.2, apart from two sites in Si₃N₄. Where we compared them, HSE06's gaps of such cells lay from about 1.5 eV under measured ones (SiO₂ and AlN) to about 1 over (Nb₂O₅), so whether a level near an edge is in a real film's gap isn't settled.", "check_against_measurements": "In HSE06, eleven vertical levels in amorphous oxides were 0.9 eV from measured absorption, photoemission and detrapping energies (root mean square), which misses our bar of 0.6, though an absorption also has the attraction that these leave out. The error in a change was 1.2 eV, against 2.1 for predicting none. HSE06's thermodynamic levels in two silicate glasses failed against redox potentials in melts: under 80% of pairs were in order, and changes were worse than predicting none. A melt compensates each charge and these cells don't, and the errors follow the defect's charge, by about 1 eV for each unit.", "warnings": ["Some of these results are doubtful; see the notes after them."], "definitions": "A level is the Fermi level at which two relaxed charges are equal in energy, whatever barrier lies between them. A vertical level keeps the atoms of its first charge, and has no attraction between electron and hole. Each method's edges are its own highest filled and lowest empty levels of the same cell with nothing added. They can be tail states, and they and the film's own traps can lie on the miscoordinated atoms that a fast quench leaves. U is the level at which a charge gains an electron less that at which it loses one. It is given only at sites where every carrier is on or beside the defect, so its mean needn't be the difference of the mean levels. A carrier counts as spread if under about half of it lies in a sphere of 15 atoms' volume. So small a cell can't hold a shallow, hydrogen-like state. A state with no unpaired electron is spin-restricted. Each method has its own state of each charge, which is the lowest that it found, except that one with a spread carrier has to be 0.7 eV lower to count, and one with a carrier trapped elsewhere 0.5 eV. Charges that weren't tried can be lower, as the film itself can trap further carriers. A bond is any contact within 0.45 Å of the covalent radii's sum that no third atom bridges at over 80°. Formation energies have the Fermi level at the method's own valence edge, and exchange atoms with H₂ molecules and O₂ molecules. They leave out what the glass itself gained, where undoing the defect shows a gain. An atom's spin or share is that in its Voronoi cell.", "charges_tried": ["+1", "0", "−1"], "site": "3 of 6", "place_angstrom": [5.22, 10.97, 10.11], "bonds_of_the_O_that_was_there_in_r2scan": "Nb at 1.90, Nb at 1.92 Å", "the_host_cells_atoms_by_number_of_bonds_in_r2scan": {"Nb": {"5": 15, "6": 15}, "O": {"1": 1, "2": 58, "3": 16}}, "structure_before_relaxing_made_from_the_r2scan_host": {"lattice_angstrom": [[11.75, 0.633, -0.668], [0.645, 11.845, -0.125], [-0.666, -0.126, 11.288]], "positions_angstrom": {"Nb1": [1.03, 0.92, 2.02], "Nb2": [6.25, 6.37, 5.54], "Nb3": [9.47, 6.59, 7.51], "Nb4": [0.09, 5.66, 10.86], "Nb5": [8.67, 11.7, 2.58], "Nb6": [3.38, 1.25, 7.48], "Nb7": [7.67, 9.99, 5.07], "Nb8": [6.0, 10.78, 8.37], "Nb9": [1.45, 8.86, 9.73], "Nb10": [4.15, 7.57, 7.63], "Nb11": [0.58, 3.43, 3.97], "Nb12": [4.41, 10.89, 3.3], "Nb13": [10.33, 3.9, 0.17], "Nb14": [7.87, 1.0, 9.8], "Nb15": [3.02, 8.23, 1.45], "Nb16": [5.35, 5.57, 0.38], "Nb17": [8.55, 8.78, 1.17], "Nb18": [7.04, 7.08, 9.2], "Nb19": [11.42, 10.81, 0.43], "Nb20": [7.35, 1.25, 6.17], "Nb21": [3.65, 2.7, 1.83], "Nb22": [4.13, 3.24, 5.2], "Nb23": [2.99, 4.23, 8.83], "Nb24": [11.64, 7.61, 2.38], "Nb25": [9.48, 4.25, 5.51], "Nb26": [8.15, 5.89, 2.36], "Nb27": [5.71, 0.15, 0.56], "Nb28": [2.42, 10.56, 6.39], "Nb29": [11.21, 9.23, 5.81], "Nb30": [0.96, 0.78, 9.57], "O31": [3.59, 1.39, 5.61], "O32": [8.13, 5.75, 6.13], "O33": [9.82, 11.8, 10.52], "O34": [11.18, 2.21, 0.68], "O35": [1.4, 8.02, 2.43], "O36": [2.39, 2.18, 9.06], "O37": [2.99, 0.69, 2.69], "O38": [10.12, 4.75, 7.2], "O39": [0.55, 10.19, 6.32], "O40": [8.37, 9.8, 3.23], "O41": [4.38, 6.92, 1.26], "O42": [5.96, 10.76, 4.26], "O43": [0.61, 1.54, 3.81], "O44": [8.98, 5.08, 0.81], "O45": [5.41, 10.92, 1.61], "O46": [3.13, 9.54, 0.25], "O47": [1.53, 0.48, 7.44], "O48": [7.92, 1.45, 7.94], "O49": [4.5, 1.59, 0.55], "O50": [10.93, 4.51, 10.37], "O51": [11.27, 4.06, 4.86], "O52": [7.1, 8.36, 5.47], "O53": [9.52, 9.92, 5.86], "O54": [7.16, 11.25, 6.5], "O55": [5.01, 0.95, 8.31], "O56": [6.58, 4.9, 1.52], "O57": [6.75, 6.25, 3.79], "O58": [10.7, 7.01, 9.0], "O59": [3.63, 3.28, 7.21], "O60": [3.09, 8.11, 9.21], "O61": [2.89, 8.8, 6.75], "O62": [5.62, 6.55, 10.44], "O63": [-0.64, 1.27, 9.3], "O64": [8.01, 10.63, 0.9], "O65": [1.81, 2.95, 2.11], "O66": [8.24, 7.96, 7.9], "O67": [11.47, 8.71, 4.04], "O68": [10.56, 7.38, 6.26], "O69": [1.22, 10.91, 1.94], "O70": [9.6, 7.29, 2.31], "O71": [5.97, 2.27, 5.8], "O72": [6.38, 1.14, 10.79], "O73": [8.73, 2.6, 5.62], "O74": [1.8, 1.0, 0.18], "O75": [5.57, 8.88, 8.31], "O76": [4.25, 11.04, 7.22], "O77": [11.06, 4.28, 2.01], "O78": [1.36, 7.1, 11.11], "O79": [8.55, 2.7, 10.36], "O80": [10.53, 9.32, 1.21], "O81": [6.77, 1.03, 2.1], "O82": [4.68, 2.9, 3.36], "O83": [1.67, 10.66, 9.24], "O84": [4.66, 7.4, 5.75], "O85": [0.39, 8.4, 8.26], "O86": [2.94, 10.87, 4.67], "O87": [5.23, 4.76, 5.5], "O88": [3.89, 9.15, 2.89], "O89": [11.77, 6.78, 0.6], "O90": [7.25, 7.58, 1.66], "O91": [7.82, 8.21, 10.68], "O92": [10.33, 11.96, 1.94], "O93": [0.59, 5.56, 3.88], "O94": [3.26, 5.87, 7.88], "O95": [4.34, 4.32, 10.01], "O96": [5.9, 6.48, 7.7], "O97": [8.22, 5.74, 9.12], "O98": [8.58, 12.06, 4.48], "O99": [3.9, 4.32, 1.0], "O100": [2.45, 3.8, 4.68], "O101": [8.96, 4.92, 3.73], "O102": [1.45, 4.71, 9.76], "O103": [7.69, 11.03, 9.02], "O104": [-0.15, 9.23, 11.01], "H105": [5.22, 10.97, 10.11]}}, "gap_in_hse06_ev": 4.45, "gap_in_r2scan_ev": 3.34, "levels": [{"charges": "+1/0", "above_valence_edge_in_hse06_ev": 4.24, "below_conduction_edge_in_hse06_ev": 0.21, "above_valence_edge_in_r2scan_ev": 3.5, "notes_on_hse06": ["Here the spin changes on the atoms beside the H, and hardly on the H itself."]}, {"charges": "0/−1", "above_valence_edge_in_hse06_ev": 4.08, "below_conduction_edge_in_hse06_ev": 0.37, "notes_on_hse06": ["Here the spin changes on the atoms beside the H, and hardly on the H itself."]}, {"charges": "+1/−1", "above_valence_edge_in_hse06_ev": 4.16, "below_conduction_edge_in_hse06_ev": 0.29}], "vertical_levels": [{"from_charge": "0", "to_charge": "+1", "above_valence_edge_in_hse06_ev": 2.93, "below_conduction_edge_in_hse06_ev": 1.51}, {"from_charge": "−1", "to_charge": "0", "above_valence_edge_in_hse06_ev": 3.13, "below_conduction_edge_in_hse06_ev": 1.32}], "u_by_charge_in_hse06_ev": {"0": -0.16}, "states_in_hse06": [{"charge": "+1", "unpaired_electrons": 0, "lowest_of_the_charges_tried_at_fermi_levels": "below 4.16 eV", "formation_energy_in_hse06_ev": 0.35, "formation_energy_in_r2scan_ev": 1.32, "correction_included_in_hse06_ev": 0.01, "bonds_of_the_added_H": "Nb at 1.91, Nb at 2.04 Å", "unpaired_electrons_tried_in_either_method": [0], "starts": {"HSE06": 1, "r²SCAN": 8}, "largest_force_ev_per_angstrom": 0.043, "relaxed_positions_of_atoms_that_moved_over_0.15_angstrom": {"Nb1": [1.28, 0.98, 1.81], "Nb5": [8.35, 11.78, 2.56], "Nb8": [5.86, 10.72, 8.13], "Nb11": [0.69, 3.48, 4.16], "Nb12": [4.63, 10.47, 2.92], "Nb13": [10.48, 3.92, 0.36], "Nb14": [7.86, 1.22, 10.02], "Nb15": [2.99, 7.97, 1.33], "Nb16": [5.42, 5.33, 0.4], "Nb17": [8.7, 8.79, 1.24], "Nb21": [4.32, 2.02, 1.7], "Nb23": [2.82, 4.25, 8.75], "Nb26": [8.22, 5.96, 2.5], "Nb27": [5.8, -0.31, 0.06], "Nb28": [2.54, 10.49, 6.1], "Nb29": [11.24, 9.39, 5.78], "Nb30": [0.78, 0.73, 9.33], "O36": [2.14, 2.2, 8.92], "O37": [3.17, 0.24, 2.43], "O38": [10.25, 4.93, 7.16], "O39": [0.63, 10.24, 6.13], "O40": [8.51, 9.9, 3.26], "O41": [4.06, 6.34, 1.11], "O42": [6.07, 10.56, 4.05], "O43": [1.02, 1.75, 3.64], "O44": [9.11, 5.02, 1.07], "O45": [5.56, 10.4, 1.2], "O46": [3.1, 9.37, 0.25], "O47": [1.5, 0.4, 7.31], "O48": [7.74, 1.17, 8.14], "O49": [4.44, 0.94, 0.08], "O51": [11.3, 3.88, 4.94], "O53": [9.56, 10.13, 5.82], "O54": [7.1, 11.1, 6.6], "O55": [4.76, 0.83, 8.45], "O56": [6.71, 5.09, 1.68], "O57": [6.84, 6.23, 3.93], "O62": [5.69, 6.41, 10.61], "O63": [-0.84, 1.14, 9.01], "O65": [2.54, 2.53, 1.65], "O66": [8.13, 7.98, 8.04], "O68": [10.38, 7.58, 6.24], "O71": [5.93, 2.19, 6.09], "O72": [6.36, 1.17, 10.99], "O73": [8.67, 2.65, 5.88], "O74": [1.54, 0.82, -0.06], "O75": [5.37, 8.93, 8.18], "O76": [4.2, 11.02, 7.04], "O77": [11.43, 4.39, 2.0], "O78": [1.25, 7.11, 10.99], "O79": [8.55, 2.83, 10.5], "O80": [10.63, 9.46, 1.29], "O81": [6.14, 0.8, 2.04], "O82": [4.77, 2.63, 3.51], "O86": [3.17, 10.58, 4.41], "O87": [5.33, 4.66, 5.55], "O88": [4.13, 8.7, 2.69], "O90": [7.4, 7.67, 1.89], "O91": [7.88, 8.09, 10.81], "O92": [9.91, 12.29, 1.97], "O93": [0.65, 5.62, 4.02], "O94": [3.1, 5.85, 7.75], "O95": [4.17, 4.39, 9.91], "O96": [5.81, 6.51, 7.82], "O98": [8.29, 12.18, 4.49], "O99": [4.95, 3.5, 0.88], "O101": [9.09, 5.01, 3.91], "O103": [6.92, 10.83, 9.65], "H105": [4.68, 10.75, 9.8]}}, {"charge": "0", "unpaired_electrons": 1, "carriers": "on or beside the defect", "formation_energy_in_hse06_ev": 4.59, "formation_energy_in_r2scan_ev": 4.82, "bonds_of_the_added_H": "Nb at 1.93, Nb at 2.01 Å", "atoms_with_most_spin": [{"atom": "Nb27", "spin": 0.71, "from_the_added_atom_angstrom": 2.0, "bonds": "O at 1.85, O at 1.99, H at 2.01, O at 2.02, O at 2.06, O at 2.19 Å"}], "other_minima": [{"uncorrected_energy_over_this_in_hse06_ev": -0.29, "unpaired_electrons": 1, "carriers": "some trapped elsewhere in the film"}], "unpaired_electrons_tried_in_either_method": [1], "starts": {"HSE06": 3, "r²SCAN": 11}, "largest_force_ev_per_angstrom": 0.047, "relaxed_positions_of_atoms_that_moved_over_0.15_angstrom": {"O103": [7.56, 11.02, 9.13], "H105": [5.16, 11.01, 9.98]}}, {"charge": "−1", "unpaired_electrons": 2, "carriers": "on or beside the defect", "lowest_of_the_charges_tried_at_fermi_levels": "above 4.16 eV", "formation_energy_in_hse06_ev": 8.67, "correction_included_in_hse06_ev": 0.06, "bonds_of_the_added_H": "Nb at 1.91, Nb at 1.98 Å", "atoms_with_most_spin": [{"atom": "Nb8", "spin": 0.71, "from_the_added_atom_angstrom": 1.9, "bonds": "O at 1.80, H at 1.91, O at 2.07, O at 2.09, O at 2.10, O at 2.27 Å"}, {"atom": "Nb27", "spin": 0.7, "from_the_added_atom_angstrom": 2.0, "bonds": "O at 1.86, H at 1.98, O at 2.00, O at 2.02, O at 2.06, O at 2.17 Å"}, {"atom": "H105", "spin": 0.14}], "other_minima": [{"uncorrected_energy_over_this_in_hse06_ev": -0.22, "unpaired_electrons": 2, "carriers": "some trapped elsewhere in the film"}, {"uncorrected_energy_over_this_in_hse06_ev": 0.03, "unpaired_electrons": 0, "carriers": "some trapped elsewhere in the film"}], "unpaired_electrons_tried_in_either_method": [0, 2], "starts": {"HSE06": 5, "r²SCAN": 16}, "largest_force_ev_per_angstrom": 0.027, "relaxed_positions_of_atoms_that_moved_over_0.15_angstrom": {"O74": [1.71, 0.91, 0.11], "O75": [5.48, 8.79, 8.4]}}], "notes_on_the_results": {"warnings": ["A later check found that this learned potential's quench tends to leave Nb₂O₅ too open. We haven't tested how that affects the defects."]}}